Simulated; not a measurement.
{"formula": "Zn2MoO4(TeO3)", "space_group": "P2_1", "property": "relaxed structure and ground state", "method": {"name": "BEEF-vdW", "program": "VASP 6.6.1", "in_general": "The crystal is relaxed with density functional theory in VASP, a plane-wave PAW code, using BEEF-vdW, a nonlocal van der Waals functional that was trained on molecules, solids and surfaces, with spin. DFT starts from a learned potential's guess (PET-MAD or PET-OMat) where that lies near the starting structure, and from the starting structure too where the guess goes far. A few collinear magnetic orders are tried wherever a moment survives, and the relaxation keeps the starting symmetry unless such an order lowers it. All this is at 0 K, for perfectly ordered crystals, without zero-point energy, spin–orbit coupling or a Hubbard U. VASP gives the energies, forces and stresses, and our own optimiser moves the atoms and the cell, with the stress corrected for the finite cutoff."}, "values": {"volume_Å3_per_atom": 15.34, "density_g_per_cm3": 4.59, "formation_energy_eV_per_atom": -1.574, "band_gap_eV": 3.46, "least_direct_gap_eV": 3.46, "magnetic_order": "none"}, "structure": {"cell": {"a": 5.227, "b": 8.815, "c": 7.448, "beta": 100.37}, "sites": [["Zn", "2a", 0.0294, 0, 0.2637], ["Zn", "2a", 0.4408, 0.1693, 0.9764], ["Mo", "2a", 0.4125, 0.6646, 0.4779], ["Te", "2a", 0.0108, 0.878, 0.8638], ["O", "2a", 0.1862, 0.3387, 0.9484], ["O", "2a", 0.209, 0.6952, 0.8769], ["O", "2a", 0.2029, 0.5266, 0.5471], ["O", "2a", 0.2501, 0.8401, 0.4395], ["O", "2a", 0.2432, 0.9896, 0.0448], ["O", "2a", 0.2968, 0.1836, 0.3525], ["O", "2a", 0.5087, 0.1006, 0.733]], "relaxed_in": "BEEF-vdW", "starting_structure": "a measured one from the Crystallography Open Database", "before_relaxation": {"space_group": "P2_1", "cell": {"a": 5.178, "b": 8.409, "c": 7.241, "beta": 99.35}, "sites": [["Zn", "2a", 0.022, 0, 0.2605], ["Zn", "2a", 0.4488, 0.1796, 0.9894], ["Mo", "2a", 0.4222, 0.6718, 0.4842], ["Te", "2a", 0.0161, 0.8909, 0.855], ["O", "2a", 0.1885, 0.3497, 0.9567], ["O", "2a", 0.2038, 0.6986, 0.8655], ["O", "2a", 0.2233, 0.5185, 0.551], ["O", "2a", 0.2439, 0.848, 0.4499], ["O", "2a", 0.2551, 0.9883, 0.0461], ["O", "2a", 0.2916, 0.1963, 0.3427], ["O", "2a", 0.4939, 0.1125, 0.7319]]}}, "measured": ["Measured at 293 K: a = 5.178 Å, b = 8.409 Å, c = 7.241 Å and β = 99.35° (Nguyen et al., Inorganic Chemistry, 2011; COD 4325287). The relaxed volume is 8.5% larger. In the measured cell, the relaxed fractional coordinates put every atom within 0.16 Å of its measured place."], "notes_on_the_results": {"notes": ["Relaxed Zn₂MoO₄(TeO₃): space group P2_1, 22 atoms in the primitive cell, 15.34 Å³ per atom, 4.59 g/cm³", "Neighbours: Zn1 has 6 O at 2.03 to 2.27 Å [ZnO₆ octahedron, uneven bonds, angles 73 to 106°]. Zn2 has 4 O at 1.97 to 2.01 Å [ZnO₄ tetrahedron, angles 100 to 121°]. Mo has 4 O at 1.76 to 1.80 Å [MoO₄ tetrahedron]. Te has 3 O (2 at 1.91 and 1 at 1.92 Å) [TeO₃ trigonal pyramid]. O1 and O2 have 1 Te at 1.91 Å and 2 Zn (1 at 1.97 to 1.99 and 1 at 2.27 Å). O3, O4, O6 and O7 have 1 Mo at 1.76 to 1.80 Å and 1 Zn at 2.00 to 2.16 Å (Mo–O–Zn 124 to 151°). O5 has 1 Te at 1.92 Å and 2 Zn at 2.01 and 2.14 Å. The shortest Zn–Mo distance is 3.51 Å and Zn–Zn 3.62 Å.", "Formation energy: −1.574 eV per atom, from hcp Zn (space group P6_3/mmc), bcc Mo (space group Im-3m), trigonal Te (space group P3_121) and O₂ molecules.", "Magnetism: no moments survive from a start with parallel spins.", "Band gap (BEEF-vdW): 3.46 eV, direct, at Γ."]}, "run_times": {"this_calculation": ["The learned potential PET-MAD, first guess at the structure, which DFT may not use (22 atoms): 12 s on 4 vCPUs (AMD EPYC).", "VASP, BEEF-vdW single point, 2 runs (22 atoms): 2.5 min (60 k-points) and 3.4 min (20 k-points, spin-polarised, light settings) on 32 vCPUs.", "The learned potential PET-OMat, finite-difference Hessian to precondition DFT's relaxation (22 atoms): 9 s on 4 vCPUs (AMD EPYC).", "VASP, BEEF-vdW relaxation (22 atoms, 20 k-points, 5 steps): 4.3 min on 32 vCPUs (Intel Xeon).", "VASP, BEEF-vdW single point with band energies (22 atoms, 36 k-points, bands at 78 k-points): 9.6 min on 32 vCPUs (AMD EPYC).", "Together these used 11 vCPU-hours."]}}